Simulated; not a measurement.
{"material": "amorphous Si₆₇Ge₁₈Na₁₅ oxide", "family": "silicate glasses and oxynitrides", "design": {"base": "Si", "second": "Ge", "second_percent": 18, "third": "Na", "third_percent": 15, "fourth": null, "fourth_percent": 0, "nitrogen": 0}, "nominal_atomic_percent": {"Ge": 6.49, "Na": 5.41, "O": 63.96, "Si": 24.14}, "method": "One cell of this glass, which learned potentials quenched from the melt and DFT then relaxed. One cell's values scatter about the glass's. Springs kept the hot anions from pairing. So fast a quench leaves more disorder than a real glass has, and the composition may really crystallise or unmix. VASP then calculated the cells in r²SCAN+rVV10 at one k-point, without spin. A cell counts as relaxed if no force is over 0.15 eV/Å. A learned potential proposes how the ions follow a strain or a field, and directions in which it slides are pinned. That can leave one cell's modulus a fifth too high. The moduli are Voigt's averages, an upper bound. Neighbours are counted within 1.32 times the cation's usual distance to its three nearest anions, and their means are over the cations. The mean bond length averages each kind of bond's median. The formation energy is from the elements' crystals and molecules, whose runs had their own cutoff and k-meshes, with no correction. The electrons' responses are plain r²SCAN's. The spectrum is of independent electrons on a finer mesh, with the empty bands raised by HSE06's shift. Tauc's line is fitted where α is 30,000 to 200,000 per cm, and no gap is given where it ends well below the cells' lowest transitions. The index is at 633 nm, from ε∞ in a finite field, with that spectrum's dispersion.", "check_against_measurements": {"summary": "Against measurements on dense films and bulk glasses of oxides and oxynitrides, this method's mean error, and its root-mean-square error in a change, were: density 1% low and 5% (45 cases); Young's modulus 18% low and 21% (29 cases); index 1% high and 3% (34 cases); dielectric constant κ 3% low and 37% (76 cases); Tauc gap 13% low and 23% (31 cases, and 1 with no value). Over amorphous materials of all sorts, they were 1% high and 2% for 50 bond lengths, and 1% high and 13% for 53 coordination numbers. No formation energy or thermal conductivity was compared.", "properties": {"density": {"bar": "met", "least_change_taken_as_resolved": "12%"}, "Young's modulus": {"bar": "missed, with an error in a change of 21% (23% among films), against a bar of 11% and 64% for predicting no change", "least_change_taken_as_resolved": "26%"}, "refractive index": {"bar": "missed, with an error in a change of 4.1% among films, against a bar of 3.5% and 19% for predicting no change", "least_change_taken_as_resolved": "7%"}, "dielectric constant κ": {"bar": "missed, with an error in a change of 37% (45% among films), against a bar of 15% and 90% for predicting no change", "least_change_taken_as_resolved": "57%"}, "Tauc gap": {"bar": "missed, with an error in a change of 23%, against a bar of 9% and 39% for predicting no change", "least_change_taken_as_resolved": "26%"}, "mean bond length": {"bar": "missed, with an error in a change of 2.7% among films, against a bar of 2% and 22% for predicting no change", "least_change_taken_as_resolved": "4%"}, "mean coordination number": {"bar": "missed, with an error in a change of 13% (15% among films), against a bar of 10% and 69% for predicting no change", "least_change_taken_as_resolved": "17%"}}}, "atoms_in_the_cell": {"Ge": 6, "Na": 6, "O": 63, "Si": 24}, "density_g_per_cm3": 2.881, "youngs_modulus_gpa": 74.389, "mean_coordination": 4.417, "mean_bond_length_angstrom": 1.839, "formation_energy_ev_per_atom": -2.684, "static_dielectric_constant": 5.807, "refractive_index": 1.56, "tauc_gap_ev": 5.933, "bulk_modulus_gpa": 44.627, "shear_modulus_gpa": 30.433, "electronic_dielectric_constant": 2.402, "hse06_gap_between_levels_at_gamma_ev": 5.122, "failures": [], "structure_from_the_learned_potential": {"cubic_cell_side_angstrom": 10.981, "positions_angstrom": {"Ge": [[8.678, 5.829, 1.321], [6.352, 3.13, 6.28], [5.209, 3.09, 1.451], [3.986, 2.133, 5.45], [10.206, 1.558, 3.324], [0.049, 4.921, 7.757]], "Na": [[2.728, 10.601, 8.922], [0.414, 7.441, 1.801], [9.514, 0.519, 8.704], [5.822, 2.38, 9.619], [6.942, 0.263, 4.33], [4.063, 5.896, 5.681]], "O": [[1.868, 2.004, 8.699], [9.34, 9.114, 10.439], [5.673, 9.015, 5.093], [5.644, 1.521, 5.738], [9.561, 5.094, 10.864], [4.531, 3.708, 6.016], [7.335, 6.283, 0.195], [2.333, 3.413, 10.874], [4.939, 6.556, 1.162], [1.91, 7.512, 5.375], [5.669, 4.187, 0.072], [2.546, 1.602, 6.29], [0.025, 1.149, 6.965], [10.805, 0.401, 4.463], [1.71, 0.874, 10.932], [0.16, 1.198, 1.922], [10.408, 3.186, 3.885], [0.628, 5.475, 4.442], [2.053, 5.898, 0.516], [3.21, 8.696, 7.44], [8.442, 9.253, 3.853], [7.045, 10.274, 9.848], [10.227, 7.745, 4.916], [2.886, 6.896, 9.093], [7.117, 4.21, 5.095], [9.05, 2.967, 1.117], [4.85, 10.616, 3.179], [1.326, 4.051, 2.297], [3.441, 1.79, 3.846], [8.789, 0.573, 0.266], [5.372, 5.729, 3.749], [6.613, 7.754, 2.844], [5.291, 7.319, 7.202], [10.846, 2.742, 10.162], [0.417, 10.159, 9.163], [9.047, 7.547, 1.821], [5.245, 6.385, 9.526], [0.519, 9.691, 0.872], [0.87, 5.217, 9.247], [6.588, 4.004, 7.868], [9.441, 10.006, 6.179], [3.171, 9.744, 4.963], [7.537, 9.667, 1.414], [5.906, 3.196, 3.076], [4.89, 0.545, 8.868], [7.762, 7.96, 6.103], [8.509, 1.24, 2.888], [10.175, 5.477, 2.336], [4.789, 8.922, 9.424], [7.64, 5.092, 2.581], [1.032, 9.805, 6.291], [3.824, 4.226, 1.866], [0.595, 7.659, 10.312], [0.153, 6.412, 6.915], [2.442, 10.846, 2.262], [0.887, 3.657, 6.887], [4.188, 1.613, 1.359], [9.331, 4.588, 7.779], [6.613, 1.902, 0.932], [6.383, 9.731, 7.481], [4.093, 7.978, 3.239], [8.402, 2.964, 9.535], [8.012, 2.331, 6.881]], "Si": [[5.801, 5.843, 10.927], [6.248, 8.461, 6.521], [0.461, 6.772, 5.385], [9.5, 3.511, 10.648], [8.128, 1.651, 1.315], [4.442, 9.32, 4.094], [10.981, 9.199, 10.312], [2.373, 8.923, 6.125], [4.361, 7.542, 8.655], [2.418, 4.419, 1.16], [7.946, 8.52, 2.464], [1.639, 6.449, 9.995], [0.09, 4.522, 3.218], [5.234, 6.957, 2.674], [8.156, 3.501, 8.007], [3.751, 0.757, 2.64], [6.556, 4.569, 3.627], [5.702, 10.194, 8.912], [8.965, 8.696, 5.304], [10.842, 10.835, 5.979], [8.155, 10.073, 10.962], [1.421, 2.287, 10.218], [1.328, 2.132, 7.191], [1.185, 0.132, 1.283]]}}, "structure_relaxed_by_dft": {"cubic_cell_side_angstrom": 10.914, "positions_angstrom": {"Ge": [[8.618, 5.788, 1.343], [6.28, 3.058, 6.289], [5.169, 3.072, 1.484], [3.934, 2.081, 5.371], [10.228, 1.548, 3.353], [10.91, 4.903, 7.705]], "Na": [[2.66, 10.589, 8.858], [0.394, 7.408, 1.771], [8.874, 0.186, 8.151], [5.771, 2.277, 9.632], [6.889, 0.284, 4.255], [3.983, 5.823, 5.685]], "O": [[1.877, 2.036, 8.6], [9.193, 9.09, 10.286], [5.696, 9.016, 5.07], [5.58, 1.45, 5.706], [9.586, 5.095, 10.865], [4.478, 3.651, 5.963], [7.297, 6.196, 0.17], [2.358, 3.396, 10.791], [4.915, 6.502, 1.175], [1.983, 7.435, 5.493], [5.587, 4.138, 0.075], [2.459, 1.584, 6.175], [10.893, 1.164, 6.914], [10.872, 0.335, 4.418], [1.691, 0.859, 10.805], [0.224, 1.23, 1.921], [10.428, 3.16, 3.966], [0.756, 5.464, 4.417], [2.033, 5.887, 0.514], [3.317, 8.711, 7.453], [8.422, 9.236, 3.768], [7.013, 10.485, 9.758], [10.281, 7.768, 4.792], [2.858, 6.954, 9.059], [7.106, 4.122, 5.117], [9.069, 2.98, 1.199], [4.84, 10.534, 3.121], [1.254, 4.026, 2.226], [3.377, 1.732, 3.765], [8.802, 0.576, 0.386], [5.337, 5.678, 3.796], [6.592, 7.684, 2.86], [5.313, 7.287, 7.146], [10.793, 2.767, 10.087], [0.368, 10.069, 9.005], [8.987, 7.529, 1.75], [5.182, 6.33, 9.458], [0.425, 9.652, 0.814], [0.9, 5.201, 9.145], [6.493, 3.944, 7.872], [9.417, 9.95, 6.114], [3.186, 9.697, 4.962], [7.393, 9.596, 1.342], [5.813, 3.132, 3.143], [4.802, 0.543, 8.66], [7.79, 7.88, 6.0], [8.511, 1.258, 2.969], [10.038, 5.476, 2.481], [4.904, 8.872, 9.403], [7.52, 5.02, 2.546], [1.083, 9.742, 6.336], [3.777, 4.199, 1.909], [0.517, 7.607, 10.237], [0.006, 6.392, 6.838], [2.442, 10.699, 2.161], [0.849, 3.672, 6.801], [4.17, 1.586, 1.292], [9.228, 4.52, 7.785], [6.617, 1.92, 1.015], [6.502, 9.658, 7.453], [4.072, 7.91, 3.259], [8.294, 2.986, 9.606], [7.917, 2.212, 6.977]], "Si": [[5.754, 5.787, 10.852], [6.294, 8.402, 6.465], [0.51, 6.749, 5.358], [9.47, 3.511, 10.639], [8.132, 1.672, 1.398], [4.447, 9.266, 4.076], [10.841, 9.15, 10.181], [2.431, 8.886, 6.155], [4.357, 7.543, 8.599], [2.397, 4.401, 1.146], [7.881, 8.487, 2.403], [1.612, 6.443, 9.927], [0.107, 4.505, 3.247], [5.212, 6.883, 2.693], [8.055, 3.44, 8.057], [3.723, 0.71, 2.558], [6.505, 4.5, 3.664], [5.694, 10.18, 8.809], [8.972, 8.652, 5.196], [10.842, 10.763, 5.957], [8.084, 10.096, 10.883], [1.422, 2.293, 10.12], [1.284, 2.148, 7.112], [1.162, 0.122, 1.225]]}}, "run_times": ["melt and quench on the learned potential PET-MAD-S 1.6 (with VASP's single points, to correct its pressure), 6 runs (99 to 102 atoms): 3,555 to 7,208 s each on 4 vCPUs (AMD EPYC, Intel Xeon).", "r²SCAN+rVV10 relaxation in VASP, 6 runs (99 to 102 atoms): 641 to 2,134 s each on 16 vCPUs (AMD EPYC, Intel Xeon).", "r²SCAN response to a field in VASP, 4 runs (99 to 102 atoms): 1,425 to 2,596 s each on 16 vCPUs (AMD EPYC, Intel Xeon).", "r²SCAN response to a field in VASP (again, by damped steps, as the Born charges had missed their sum rule), 3 runs (99 to 102 atoms): 1,392 to 3,235 s each on 16 vCPUs (AMD EPYC, Intel Xeon).", "r²SCAN+rVV10 force constants in VASP, 4 runs (99 to 102 atoms): 775 to 1,438 s each on 16 vCPUs (AMD EPYC, Intel Xeon).", "r²SCAN+rVV10 elastic constants in VASP, 6 runs (99 to 102 atoms): 1,788 to 3,564 s each on 16 vCPUs (AMD EPYC, Intel Xeon).", "HSE06 levels in VASP, 4 runs (99 to 102 atoms): 203 to 271 s each on 16 vCPUs (AMD EPYC).", "r²SCAN optical spectrum in VASP, 4 runs (99 to 102 atoms): 557 to 1,268 s each on 16 vCPUs (AMD EPYC)."]}